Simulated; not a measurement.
{"formula": "Y2Zn12Ga5", "space_group": "R-3m", "property": "orbital make-up of the electronic states", "method": {"name": "r²SCAN, with Löwdin's projections of the states", "program": "our DFT code", "known_error": "In our tests on 61 crystals, our DFT code and VASP agreed within 0.05 eV on a centre and 1 point on a share nine times in ten, but another choice of orbitals often changes a share by 10 to 60% of itself, and typically moves a centre by 0.1 eV, or by 0.3 for an early metal's d and 0.7 for a metal's p."}, "notes": ["Our DFT code projects the states on free atoms' orbitals, made orthogonal by Löwdin's method, and our own script averages over energy, so counts and shares are approximate.", "A shell's centre is the mean energy of the middle 80% of its filled states, over all its element's atoms, and its marks are the means around their 10% and 90% points. Its count includes its share of the bonds, so a formally empty shell has one too.", "In our tests against measurement (in arXiv:1505.05245 and arXiv:2007.11150), r²SCAN put the d states of Zn and Cd 1.6 to 3.2 eV too high.", "Energies are from the Fermi level, and states are counted down to −17 eV. A shell may have gaps between its marks, so its centre is a mean and needn't be a level. Weight in a distant band can pull a mark far out, and the centre too.", "Densities of states are of both spins, and are converged to about 5%, except beside narrow peaks and in dips. Those at the Fermi level are averaged over about 0.1 eV, so beside a steep edge they take in its tail.", "The d shell of Y is wide enough to take in part of the neighbours' states, so its weight in the filled states and at the Fermi level can be too high."], "caution": "Some of these results are doubtful; see the notes after them.", "values": {"filled_shells": {"Y 4d": {"electrons_per_atom": 2.8, "centre_eV": -2.63, "lower_mark_eV": -7.2, "upper_mark_eV": -0.5}, "Zn 3d": {"electrons_per_atom": 10.0, "centre_eV": -8.14, "lower_mark_eV": -8.7, "upper_mark_eV": -7.6}, "Ga 4s": {"electrons_per_atom": 1.3, "centre_eV": -7.07, "lower_mark_eV": -10.7, "upper_mark_eV": -2.1}, "Ga 4p": {"electrons_per_atom": 2.9, "centre_eV": -4.34, "lower_mark_eV": -9.0, "upper_mark_eV": -1.1}}, "states_at_the_fermi_level_per_eV_per_atom": 0.23, "mean_states_per_eV_per_atom_in_ranges_from_the_fermi_level": {"−1.5 to 0 eV": 0.25, "−0.3 to 0 eV": 0.26, "0 to 0.3 eV": 0.25, "0 to 1.5 eV": 0.35}, "shares_at_the_fermi_level_percent": {"Y 4d": 23, "Ga 4p": 20, "Ga 4s": 10, "Zn 3d": 2, "the rest": 44}, "states_at_the_fermi_level_per_eV_per_atom_of_its_element": {"Y 4d": 0.51, "Zn 3d": 0.009, "Ga 4s": 0.092, "Ga 4p": 0.18}}, "structure": {"cell": {"a": 9.196, "c": 12.704}, "sites": [["Y", "6c", 0, 0, 0.3323], ["Zn", "18f", 0.3204, 0, 0], ["Zn", "18h", 0.1586, 0.8414, 0.4939], ["Ga", "6c", 0, 0, 0.0979], ["Ga", "9d", 0.5, 0, 0.5]], "relaxed_in": "r²SCAN", "starting_structure": "a calculated one from the Alexandria database"}, "ground_state": {"method": "r²SCAN", "program": "our DFT code", "energy_above_hull_meV_per_atom": 79, "magnetic_order": "none"}, "notes_on_the_results": {"notes": ["Within 1.5 eV of the Fermi level the density of states, per eV and atom and averaged over about 0.1 eV, is highest (0.44) at +0.90 eV. Within 1.5 eV of the Fermi level it is lowest (0.20) at −0.95 eV.", "The rest of the states lies in shells that aren't named, such as most elements' outer s, or in no orbital, as between the atoms. At the Fermi level it is so large that the named shells are a poor description. Most metals' empty p shells aren't projected on, so their neighbours' counts and shares take in part of that weight."]}, "run_times": {"this_property": ["Our DFT code, r²SCAN single point with density of states (19 atoms, 6×6×6 k-mesh, 10×10×10 k-mesh for the density of states): 22 s on 16 vCPUs (AMD EPYC)."]}}